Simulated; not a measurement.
{"formula": "YAsSe", "space_group": "Pnma", "property": "vacancy", "of": {"defect": "Y vacancy", "charge": 0}, "method": {"name": "r²SCAN supercell, relaxed in a fixed cell", "program": "dft", "known_error": "In 25 pure metals the vacancy's energy was 0.3 eV from the measured one on average and up to 1.1 eV off; no alloy or metallic compound was checked, and of magnetic compounds only two oxides, whose O vacancies were 0.3 and 0.9 eV too high."}, "notes": ["It is in a supercell of 96 atoms that repeats every 11.1 Å.", "In the compound the chemical potential of Y is at most its element's, and wherever it is lower, the vacancy costs less by as much."], "caution": "The crystal's structure or ground state is in some doubt; see the notes after the results.", "structure": {"cell": {"a": 17.545, "b": 3.896, "c": 3.943}, "sites": [["Y", "4c", 0.1398, 0.25, 0.2339], ["As", "4c", 0.0019, 0.25, 0.711], ["Se", "4c", 0.3126, 0.25, 0.2363]], "relaxed_in": "r²SCAN", "starting_structure": "a calculated one from the Materials Project"}, "values": {"formation_energy_with_its_atom_put_in_its_element_eV": 7.3, "the_same_with_no_atom_moved_eV": 7.7, "element_as": "hcp Y (space group P6_3/mmc, ferromagnetic in r²SCAN, unlike the real metal; the moments lower that metal by about 40 meV per Y atom)", "change_of_net_moment_muB": 0.0}, "ground_state": {"method": "r²SCAN", "program": "dft", "energy_above_hull_meV_per_atom": 0, "magnetic_order": "none"}, "notes_on_the_results": {"notes": ["Relaxing moves the nearest atoms: 5 Se by 0.02 Å outwards on average; 4 As by between 0.56 Å inwards and 0.05 Å outwards.", "A learned potential (PET-OMat) gave DFT its first guess, and found no other low minimum by pushing the atoms around this vacancy. From the undistorted crystal, DFT reached the same energy.", "The remaining notes are on the crystal's structure and ground state.", "The ground state's bands, in r²SCAN, touch or overlap only slightly, and that functional can close a real gap."]}, "run_times": {"this_property": ["The learned potential PET-OMat, relaxations of a supercell with a vacancy (95 atoms, 1 defect position): 45 s on 16 vCPUs (AMD EPYC).", "r²SCAN relaxation in a fixed cell, 3 runs (4 k-points): from 87 s (96 atoms, 5 steps) to 2.4 min (95 atoms, 11 steps) on 16 vCPUs (Intel Xeon), summing to 5.6 min.", "r²SCAN single point, 6 runs (95 atoms): from 55 s (4 k-points) to 4.6 min (32 k-points) on 16 vCPUs (Intel Xeon), summing to 11 min.", "r²SCAN single point, 2 runs (12 atoms): 9 s (32 k-points) and 31 s (256 k-points) on 4 vCPUs (Intel Xeon).", "Together these used 4.7 vCPU-hours.", "Its runs, timed or not, include those on the perfect crystal, but not any shared ones behind its element's energy."]}}